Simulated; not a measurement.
{"material": "amorphous Sn₅₅Ga₃₅Zn₁₀ oxide", "family": "amorphous oxide semiconductors", "design": {"base": "Sn", "second": "Zn", "second_percent": 10, "third": "Ga", "third_percent": 35, "fourth": null, "fourth_percent": 0}, "nominal_atomic_percent": {"Ga": 12.84, "O": 63.3, "Sn": 20.18, "Zn": 3.67}, "method": "One cell of this glass, which learned potentials quenched from the melt and DFT then relaxed. One cell's values scatter about the glass's. Springs kept the hot anions from pairing. So fast a quench leaves more disorder than a real glass has, and the composition may really crystallise or unmix. VASP then calculated the cells in r²SCAN+rVV10 at one k-point, without spin. A cell counts as relaxed if no force is over 0.15 eV/Å. A learned potential proposes how the ions follow a strain or a field, and directions in which it slides are pinned. That can leave one cell's modulus a fifth too high. The moduli are Voigt's averages, an upper bound. Neighbours are counted within 1.32 times the cation's usual distance to its three nearest anions, and their means are over the cations. The mean bond length averages each kind of bond's median. The formation energy is from the elements' crystals and molecules, whose runs had their own cutoff and k-meshes, with no correction. The electrons' responses are plain r²SCAN's. The spectrum is of independent electrons on a finer mesh, with the empty bands raised by HSE06's shift. Tauc's line is fitted where α is 30,000 to 200,000 per cm, and no gap is given where it ends well below the cells' lowest transitions. The index is at 633 nm, from ε∞ in a finite field, with that spectrum's dispersion.", "check_against_measurements": {"summary": "Against measurements on dense films and bulk glasses of oxides and oxynitrides, this method's mean error, and its root-mean-square error in a change, were: density 1% low and 5% (45 cases); Young's modulus 18% low and 21% (29 cases); index 1% high and 3% (34 cases); dielectric constant κ 3% low and 37% (76 cases); Tauc gap 13% low and 23% (31 cases, and 1 with no value). Over amorphous materials of all sorts, they were 1% high and 2% for 50 bond lengths, and 1% high and 13% for 53 coordination numbers. No formation energy or thermal conductivity was compared.", "properties": {"density": {"bar": "met", "least_change_taken_as_resolved": "12%"}, "Young's modulus": {"bar": "missed, with an error in a change of 21% (23% among films), against a bar of 11% and 64% for predicting no change", "least_change_taken_as_resolved": "26%"}, "refractive index": {"bar": "missed, with an error in a change of 4.1% among films, against a bar of 3.5% and 19% for predicting no change", "least_change_taken_as_resolved": "7%"}, "dielectric constant κ": {"bar": "missed, with an error in a change of 37% (45% among films), against a bar of 15% and 90% for predicting no change", "least_change_taken_as_resolved": "57%"}, "mean bond length": {"bar": "missed, with an error in a change of 2.7% among films, against a bar of 2% and 22% for predicting no change", "least_change_taken_as_resolved": "4%"}, "mean coordination number": {"bar": "missed, with an error in a change of 13% (15% among films), against a bar of 10% and 69% for predicting no change", "least_change_taken_as_resolved": "17%"}}}, "atoms_in_the_cell": {"Ga": 14, "O": 64, "Sn": 20, "Zn": 3}, "density_g_per_cm3": 6.138, "youngs_modulus_gpa": 129.096, "mean_coordination": 5.324, "mean_bond_length_angstrom": 2.002, "formation_energy_ev_per_atom": -1.837, "bulk_modulus_gpa": 111.718, "shear_modulus_gpa": 49.371, "failures": [], "structure_from_the_learned_potential": {"cubic_cell_side_angstrom": 10.749, "positions_angstrom": {"Ga": [[2.44, 7.719, 9.764], [2.134, 1.835, 3.389], [9.546, 0.533, 3.892], [6.827, 5.488, 4.409], [10.274, 6.906, 5.074], [4.291, 4.913, 10.286], [8.351, 2.998, 5.529], [6.11, 0.243, 2.889], [1.774, 3.695, 1.382], [8.543, 6.477, 8.358], [10.202, 8.585, 10.715], [7.936, 6.252, 1.105], [4.452, 2.118, 0.756], [2.374, 10.227, 0.956]], "O": [[5.243, 0.283, 4.506], [7.418, 2.009, 6.774], [8.073, 2.621, 9.228], [7.897, 10.531, 3.182], [0.843, 7.294, 10.716], [6.656, 8.65, 5.124], [2.909, 9.357, 8.972], [1.551, 7.378, 8.094], [1.48, 7.938, 2.817], [4.101, 7.798, 6.752], [8.827, 2.26, 3.884], [2.164, 5.522, 1.836], [5.664, 4.813, 8.897], [2.806, 10.205, 5.892], [5.237, 3.83, 0.609], [1.147, 2.04, 0.484], [9.258, 7.995, 9.223], [9.309, 8.432, 4.349], [5.923, 9.233, 2.252], [8.713, 4.849, 7.549], [10.338, 5.819, 3.508], [3.585, 0.581, 0.136], [10.49, 0.005, 2.446], [1.084, 8.086, 5.451], [0.746, 9.994, 0.096], [5.261, 10.495, 7.213], [8.423, 4.616, 4.706], [8.097, 10.129, 7.913], [9.187, 2.394, 1.139], [0.591, 5.589, 6.048], [9.924, 2.591, 6.443], [5.644, 9.555, 9.975], [0.462, 0.09, 7.214], [5.898, 1.653, 1.85], [7.969, 4.499, 1.798], [3.164, 8.535, 0.774], [6.889, 7.482, 8.162], [3.664, 8.501, 4.065], [5.31, 1.749, 9.499], [0.098, 4.073, 9.289], [2.734, 3.877, 10.306], [0.946, 0.742, 4.604], [2.98, 2.499, 5.022], [10.548, 4.655, 1.114], [5.867, 5.61, 5.977], [9.022, 0.098, 5.662], [9.197, 7.316, 6.632], [8.839, 10.014, 0.057], [7.234, 6.662, 3.017], [10.364, 1.42, 9.317], [3.512, 5.223, 7.168], [0.795, 3.131, 3.005], [9.349, 7.58, 1.483], [8.394, 5.575, 10.139], [2.558, 0.025, 2.718], [4.116, 6.718, 9.708], [5.03, 2.895, 6.795], [2.778, 1.239, 8.266], [5.628, 4.108, 3.943], [3.217, 2.705, 2.119], [4.781, 6.523, 1.763], [3.124, 5.746, 4.638], [6.973, 7.619, 0.281], [1.506, 3.114, 7.35]], "Sn": [[3.251, 6.83, 2.941], [4.225, 4.172, 5.467], [8.334, 9.03, 6.158], [1.794, 9.543, 4.144], [5.116, 8.185, 0.703], [5.205, 6.407, 7.727], [1.54, 2.507, 9.319], [0.391, 6.52, 1.789], [2.325, 6.664, 6.379], [9.183, 3.779, 10.432], [4.728, 9.354, 5.594], [1.914, 1.317, 6.377], [9.378, 0.973, 7.603], [4.29, 0.064, 8.993], [7.539, 9.035, 9.555], [10.592, 4.285, 7.311], [7.725, 8.561, 3.106], [9.649, 3.862, 2.881], [10.204, 0.767, 0.605], [6.344, 2.998, 8.373]], "Zn": [[1.489, 9.304, 7.612], [6.287, 3.548, 2.201], [5.723, 1.284, 6.028]]}}, "structure_relaxed_by_dft": {"cubic_cell_side_angstrom": 10.733, "positions_angstrom": {"Ga": [[2.423, 7.707, 9.754], [2.152, 1.837, 3.382], [9.579, 0.549, 3.899], [6.811, 5.517, 4.409], [10.248, 6.888, 5.07], [4.294, 4.929, 10.299], [8.335, 3.018, 5.541], [6.126, 0.229, 2.887], [1.783, 3.69, 1.377], [8.519, 6.462, 8.335], [10.173, 8.58, 10.694], [7.887, 6.22, 1.105], [4.48, 2.105, 0.736], [2.361, 10.215, 0.956]], "O": [[5.242, 0.287, 4.499], [7.414, 1.999, 6.781], [8.049, 2.615, 9.24], [7.918, 10.52, 3.185], [0.82, 7.278, 10.708], [6.631, 8.62, 5.115], [2.891, 9.34, 8.951], [1.526, 7.341, 8.094], [1.469, 7.928, 2.818], [4.073, 7.787, 6.734], [8.83, 2.268, 3.895], [2.166, 5.522, 1.83], [5.659, 4.822, 8.889], [2.8, 10.196, 5.868], [5.264, 3.828, 0.602], [1.15, 2.027, 0.483], [9.239, 7.982, 9.204], [9.31, 8.42, 4.335], [5.957, 9.211, 2.22], [8.686, 4.817, 7.536], [10.316, 5.81, 3.499], [3.581, 0.572, 0.134], [10.486, 10.706, 2.429], [1.079, 8.078, 5.452], [0.74, 9.978, 0.075], [5.251, 10.472, 7.203], [8.41, 4.634, 4.709], [8.081, 10.105, 7.896], [9.184, 2.385, 1.154], [0.584, 5.569, 6.032], [9.916, 2.585, 6.442], [5.625, 9.542, 9.954], [0.459, 0.09, 7.214], [5.927, 1.641, 1.834], [7.959, 4.475, 1.805], [3.149, 8.512, 0.789], [6.866, 7.478, 8.148], [3.665, 8.491, 4.041], [5.297, 1.747, 9.492], [0.099, 4.072, 9.283], [2.731, 3.885, 10.29], [0.914, 0.744, 4.596], [2.983, 2.489, 5.023], [10.535, 4.651, 1.115], [5.853, 5.614, 5.984], [9.02, 0.093, 5.659], [9.159, 7.297, 6.616], [8.798, 10.001, 0.075], [7.222, 6.668, 2.999], [10.336, 1.426, 9.3], [3.495, 5.21, 7.17], [0.802, 3.123, 3.006], [9.305, 7.594, 1.5], [8.383, 5.566, 10.122], [2.561, 0.029, 2.723], [4.114, 6.73, 9.698], [5.031, 2.901, 6.792], [2.78, 1.243, 8.251], [5.61, 4.121, 3.946], [3.239, 2.702, 2.106], [4.775, 6.494, 1.741], [3.113, 5.739, 4.631], [6.951, 7.594, 0.258], [1.51, 3.113, 7.333]], "Sn": [[3.254, 6.82, 2.934], [4.214, 4.168, 5.466], [8.301, 9.015, 6.121], [1.784, 9.526, 4.134], [5.104, 8.173, 0.696], [5.183, 6.412, 7.723], [1.548, 2.505, 9.307], [0.388, 6.512, 1.79], [2.31, 6.65, 6.375], [9.167, 3.769, 10.427], [4.729, 9.334, 5.577], [1.904, 1.31, 6.369], [9.353, 0.964, 7.586], [4.279, 0.057, 8.976], [7.514, 9.023, 9.53], [10.579, 4.275, 7.309], [7.818, 8.552, 2.99], [9.64, 3.856, 2.888], [10.181, 0.761, 0.598], [6.333, 3.007, 8.375]], "Zn": [[1.468, 9.273, 7.592], [6.27, 3.534, 2.222], [5.713, 1.281, 6.027]]}}, "run_times": ["melt and quench on the learned potential PET-MAD-S 1.6 (with VASP's single points, to correct its pressure), 6 runs (98 to 101 atoms): 1,588 to 4,538 s each on 16 vCPUs (AMD EPYC, Intel Xeon).", "r²SCAN+rVV10 relaxation in VASP, 6 runs (98 to 101 atoms): 965 to 1,427 s each on 16 vCPUs (AMD EPYC, Intel Xeon).", "r²SCAN response to a field in VASP, 4 runs (98 to 101 atoms): 1,400 to 2,665 s each on 16 vCPUs (AMD EPYC, Intel Xeon).", "r²SCAN+rVV10 force constants in VASP, 4 runs (98 to 101 atoms): 1,424 to 2,360 s each on 16 vCPUs (AMD EPYC).", "r²SCAN+rVV10 elastic constants in VASP, 6 runs (98 to 101 atoms): 2,014 to 3,820 s each on 16 vCPUs (AMD EPYC, Intel Xeon).", "HSE06 levels in VASP, 4 runs (98 to 101 atoms): 325 to 548 s each on 16 vCPUs (AMD EPYC).", "r²SCAN optical spectrum in VASP, 4 runs (98 to 101 atoms): 1,897 to 2,917 s each on 16 vCPUs (AMD EPYC)."]}